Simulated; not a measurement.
{"formula": "Dy3CoGaSe7", "space_group": "P6_3", "property": "band gap", "method": {"name": "HSE06, without phonons or spin–orbit coupling", "program": "our DFT code", "known_error": "In our tests on 44 magnetic insulators of 3d metals, HSE06 missed the measured gap, mostly an edge of absorption, by 0.7 eV on average, and was usually too wide."}, "notes": ["Whether the gap is direct is judged in the zone of the magnetic cell, which is twice as large as the crystal's primitive cell and folds its bands.", "Real 4f levels can lie within the gap, and absorb light below it.", "HSE06 can open a false gap in a magnetic chalcogenide, pnictide or intermetallic compound of V, Cr, Fe, Co or Ni that is really a metal, or make a real gap far too wide: in one of our tests three times the measured one.", "The remaining notes are on the crystal's structure and ground state.", "Dy is calculated as trivalent, with its 4f electrons held in the core, so their moment and levels are left out. Its PAW file is pslibrary's, regenerated with an added f projector that was set by agreement with VASP.", "r²SCAN can choose the wrong magnetic order, or give one to a crystal that really has none."], "caution": "The crystal's structure or ground state is in some doubt; see the notes after the results.", "structure": {"cell": {"a": 10.004, "c": 6.445}, "sites": [["Dy", "6c", 0.1577, 0.3764, 0], ["Co", "2a", 0, 0, 0.331], ["Ga", "2b", "1/3", "2/3", 0.4226], ["Se", "2b", "1/3", "2/3", 0.7919], ["Se", "6c", 0.085, 0.5651, 0.2653], ["Se", "6c", 0.1053, 0.2383, 0.5927]], "relaxed_in": "r²SCAN", "starting_structure": "a calculated one from the Materials Project"}, "values": {"band_gap_eV": 2.3, "gap_type": "direct", "least_direct_gap_eV": 2.3}, "ground_state": {"method": "r²SCAN", "program": "our DFT code", "energy_above_hull_meV_per_atom": 42, "band_gap_eV": 0.89, "magnetic_order_without_4f_moments": "antiferromagnetic"}, "notes_on_the_results": {"notes": ["HSE06's result is from a start with the d or f orbitals filled another way.", "From the usual start a spin shrank or turned over, and the run ended 28 meV per atom higher, with no atom moved.", "The remaining notes are on the crystal's structure and ground state.", "In its magnetic order, a distortion shifts atoms by up to 0.06 Å, which is averaged out in the structure that is given."]}, "run_times": {"this_property": ["Our DFT code, HSE06 single point with band energies, 2 runs (48 atoms, 4 k-points, bands at 3 k-points, spin-polarised): 83 min to 4.2 h each on 32 vCPUs (AMD EPYC).", "Our DFT code, PBEsol+U single point, 2 runs (48 atoms, 4 k-points, spin-polarised): 26 to 62 s each on 16 vCPUs (AMD EPYC).", "Our DFT code, PBEsol+U search for the lowest filling of the orbitals (48 atoms, 4 k-points, spin-polarised, light settings): 8.4 min on 16 vCPUs (AMD EPYC).", "Together these used 181 vCPU-hours."]}}